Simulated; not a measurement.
{"formula": "Ba2RhNpS6", "space_group": "C2/m", "property": "refractive index and optical absorption", "method": {"name": "r²SCAN by independent particles, moved to HSE06's gap, without excitons, local fields, phonons or spin–orbit coupling", "program": "dft", "known_error": "We have no test on magnets, and in our tests on 54 other crystals with direct gaps over 1.2 eV, it missed the refractive index measured below the gap by 3% on average."}, "notes": ["Spin–orbit coupling, which is left out, splits a partly filled f shell, and may change the gap and this spectrum markedly.", "The onsets share the error of HSE06's gap. We have no test on such magnets, and in our tests on four magnetic dioxides of actinides HSE06 missed the measured gap by 0.3 eV on average.", "Coordinates of k are in the reciprocal axes of the conventional cell.", "The remaining notes are on the crystal's structure and ground state.", "A partly filled 5f shell has several states in r²SCAN, and a calculation can end in one that is up to 0.1 eV per atom above the lowest, with another gap and another ranking of the magnetic orders. An order of the 5f electrons can distort a crystal far more here than it really does: in our tests it strained a cubic one by 3.5%.", "The ground state's moments on neptunium are the spins alone, without the orbital moments that spin–orbit coupling brings. The real moments on neptunium, and their order, may be quite different, or they may vanish.", "r²SCAN puts the filled 5f levels of neptunium too high and the empty ones too low, so the real gap may be much wider than r²SCAN's.", "r²SCAN can choose the wrong magnetic order, or give one to a crystal that really has none."], "caution": "Some of these results are doubtful; see the notes after them.", "values": {"refractive_index_at_long_wavelengths": 3.07, "electronic_permittivity": 9.44, "refractive_index_at_589_nm": 3.22, "refractive_index_at_589_nm_by_polarisation": {"along a": 3.04, "along b": 3.05, "perpendicular to the ab plane": 3.55}, "birefringence_at_long_wavelengths": 0.289, "birefringence_at_589_nm": 0.502, "abbe_number": null, "onset_of_direct_absorption_at_1_per_μm_eV": 1.13, "onset_above_band_gap_eV": 0.15, "onset_of_direct_absorption_at_10_per_μm_eV": 1.61, "direct_absorption_at_589_nm_per_μm": 17, "efficiency_of_an_ideal_solar_cell_0.5_μm_thick_by_direct_absorption_percent": 27.7}, "structure": {"cell": {"a": 11.977, "b": 6.905, "c": 12.326, "beta": 106.52}, "sites": [["Ba", "4i", 0.1204, 0, 0.3899], ["Ba", "4i", 0.3089, 0, 0.8755], ["Rh", "2a", 0, 0, 0], ["Rh", "2d", 0, 0.5, 0.5], ["Np", "4i", 0.3949, 0, 0.2371], ["S", "4i", 0.1736, 0, 0.152], ["S", "4i", 0.3913, 0, 0.6377], ["S", "8j", 0.0774, 0.241, 0.9032], ["S", "8j", 0.1264, 0.2546, 0.6092]], "relaxed_in": "r²SCAN", "starting_structure": "a calculated one from the Alexandria database"}, "ground_state": {"method": "r²SCAN", "program": "dft", "energy_above_hull_meV_per_atom": 67, "magnetic_order": "ferromagnetic", "kind_of_order_is_decided_in_this_method": false}, "notes_on_the_results": {"notes": ["Every transition is moved up by 0.59 eV, which makes the least direct gap 1.09 eV, as in HSE06. The band gap in HSE06 is 0.99 eV, and without phonons nothing is absorbed between the two.", "The transition across r²SCAN's least direct gap, at a point near k = (0.59, 0, 0.19), is weak: its Kane energy 2|p|²/m is 0.01 eV, as a mean over polarisations. The first transition at that point whose mean Kane energy is 1 eV or more lies 2.04 eV higher.", "Some polarisation reaches 1 per μm at 1.11 eV, and at 1.25 eV all of them do, a spread of 0.14 eV. The first polarisation lies along b and the last nearly perpendicular to the bc plane, 90° apart.", "Up to 8 eV, the mean ε₂, smoothed by 0.1 eV, has peaks of 7.4 at 3.0 eV and 7.1 at 5.9 eV.", "Light of 589 nm lies above the direct gap, so the index there is the real part of a complex one, which we haven't tested and which can change fast with the wavelength. The mean index doesn't rise from 656 nm to 486, where it is 3.45 and 3.15, so it has no Abbe number.", "Sunlight (AM1.5G) offers 49.0 mA/cm² above the band gap of 0.99 eV, of which a film 500 nm thick on a mirror, with no reflection at its front, absorbs 43.3 by direct transitions. With only the radiative loss of a perfect absorber with that gap, a film's efficiency would be 27.7%. That is as uncertain as the absorption near the edge.", "The shift exceeds the gap that it corrects, so the strength of the absorption near the edge is uncertain. Where that absorption is strong, the index is uncertain too, even at long wavelengths. In a magnet one shift for all transitions is crude, and those within an ion's own shell, which colour many such crystals, are missing. With Np, spin–orbit coupling could lower the edge by anything from almost nothing to about 1.2 eV, and no value from this spectrum is corrected for that. If p, d or f levels of Np form a band edge, spin–orbit coupling mixes them, which can brighten a weak or forbidden transition, though not one that parity forbids, and can shrink the spread between polarisations. r²SCAN misplaces the f levels of Np, so the transitions from or to them are unreliable.", "The remaining notes are on the crystal's structure and ground state.", "The crystal's relaxation began in space group R-3m with 20 atoms in the primitive cell, and didn't keep that symmetry."]}, "run_times": {"this_property": ["HSE06 single point with band energies, 2 runs (20 atoms, 18 k-points, bands at 9 k-points, spin-polarised): 8.8 to 16 min each on 16 vCPUs.", "PBEsol+U single point, 2 runs (20 atoms, 9 k-points, spin-polarised): 21 s to 3.5 min each on 4 vCPUs (Intel Xeon).", "PBEsol+U search for the lowest filling of the orbitals (20 atoms, 9 k-points, spin-polarised, light settings): 6.4 min on 4 vCPUs (Intel Xeon).", "r²SCAN single point with independent-particle optics, 2 runs (20 atoms, 100 k-points, spin-polarised): 3.1 min (1 k-point for the optics, 80 empty bands) and 59 min (144 empty bands, k·p interpolation between the k-points) on 16 vCPUs (Intel Xeon).", "Together these used 24 vCPU-hours."]}}